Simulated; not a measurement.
{"formula": "Sc14HfNb", "space_group": "Amm2", "property": "orbital make-up of the electronic states", "method": {"name": "r²SCAN, with Löwdin's projections of the states", "program": "our DFT code", "known_error": "In our tests on 61 crystals, our DFT code and VASP agreed within 0.05 eV on a centre and 1 point on a share nine times in ten, but another choice of orbitals often changes a share by 10 to 60% of itself, and typically moves a centre by 0.1 eV, or by 0.3 for an early metal's d and 0.7 for a metal's p."}, "notes": ["Our DFT code projects the states on free atoms' orbitals, made orthogonal by Löwdin's method, and our own script averages over energy, so counts and shares are approximate.", "A shell's centre is the mean energy of the middle 80% of its filled states, over all its element's atoms, and its marks are the means around their 10% and 90% points. Its count includes its share of the bonds, so a formally empty shell has one too.", "Energies are from the Fermi level, and states are counted down to −17 eV. A shell may have gaps between its marks, so its centre is a mean and needn't be a level. Weight in a distant band can pull a mark far out, and the centre too.", "Densities of states are of both spins, and are converged to about 5%, except beside narrow peaks and in dips. Those at the Fermi level are averaged over about 0.1 eV, so beside a steep edge they take in its tail.", "The rest of the states lies in shells that aren't named, such as most elements' outer s, or in no orbital, as between the atoms. Most metals' empty p shells aren't projected on, so their neighbours' counts and shares take in part of that weight.", "The d shell of Sc is wide enough to take in part of the neighbours' states, so its weight in the filled states and at the Fermi level can be too high.", "These states are calculated without spin–orbit coupling, which would split Hf 5d.", "The remaining notes are on the crystal's structure and ground state.", "r²SCAN can give a metal moments that are too large, or that the real one lacks, and can choose the wrong order."], "values": {"filled_shells": {"Sc 3d": {"electrons_per_atom": 1.8, "centre_eV": -0.93, "lower_mark_eV": -2.1, "upper_mark_eV": -0.2}, "Hf 5d": {"electrons_per_atom": 3.2, "centre_eV": -1.09, "lower_mark_eV": -2.2, "upper_mark_eV": -0.3}, "Nb 4d": {"electrons_per_atom": 4.5, "centre_eV": -1.15, "lower_mark_eV": -2.2, "upper_mark_eV": -0.4}}, "states_at_the_fermi_level_per_eV_per_atom": 1.02, "mean_states_per_eV_per_atom_in_ranges_from_the_fermi_level": {"−1.5 to 0 eV": 1.24, "−0.3 to 0 eV": 1.18, "0 to 0.3 eV": 0.98, "0 to 1.5 eV": 1.51}, "shares_at_the_fermi_level_percent": {"Sc 3d": 77, "Nb 4d": 5, "Hf 5d": 4, "the rest": 14}, "states_at_the_fermi_level_per_eV_per_atom_of_its_element": {"Sc 3d": 0.9, "Hf 5d": 0.7, "Nb 4d": 0.8}}, "structure": {"cell": {"a": 10.481, "b": 6.487, "c": 11.361}, "sites": [["Sc", "2a", 0, 0, 0], ["Sc", "2a", 0, 0, 0.4993], ["Sc", "4c", 0.2555, 0, 0.6686], ["Sc", "4c", 0.2591, 0, 0.1701], ["Sc", "4d", 0, 0.2491, 0.2507], ["Sc", "4e", 0.5, 0.2498, 0.5793], ["Sc", "8f", 0.2607, 0.2479, 0.4128], ["Hf", "2b", 0.5, 0, 0.8296], ["Nb", "2b", 0.5, 0, 0.3301]], "relaxed_in": "r²SCAN", "starting_structure": "a calculated one from the Alexandria database"}, "ground_state": {"method": "r²SCAN", "program": "our DFT code", "energy_above_hull_meV_per_atom": 70, "magnetic_order": "ferrimagnetic"}, "notes_on_the_results": {"notes": ["Within 1.5 eV of the Fermi level the density of states, per eV and atom and averaged over about 0.1 eV, is highest (1.92) at +0.80 eV. Within 1.5 eV of the Fermi level it is lowest (0.88) at the lower end of that range."]}, "run_times": {"this_property": ["Our DFT code, r²SCAN single point with density of states (16 atoms, 196 k-points, 1,008-point k-mesh for the density of states, spin-polarised): 3.9 min on 16 vCPUs (AMD EPYC)."]}}